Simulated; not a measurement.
{"material": "amorphous Al₃₄Ge₃₁Si₃₀Sr₅ oxide", "nominal_atomic_percent": {"Al": 12.23, "Ge": 11.15, "O": 64.03, "Si": 10.79, "Sr": 1.8}, "how_its_cells_were_made": "The learned potential PET-MAD-S 1.6 cooled 6 melts of about 99 atoms (starting temperature 4000 to 4400 K) at 87 to 96 K/ps, with its pressure corrected to DFT's, to 45% of their starting temperature, and then to 300 K in a few ps. VASP, in r²SCAN+rVV10 without spin, then relaxed each glass's atoms and volume at 0 K. Springs kept the hot anions from pairing. So fast a quench leaves more disorder than a real glass has, and the composition may really crystallise or unmix.", "cell": "Number 1 of 6. One cell's values scatter about the glass's.", "atoms_in_the_cell": {"Al": 12, "Ge": 11, "O": 64, "Si": 11, "Sr": 2}, "structure": {"method": "A learned potential's quench, last relaxed in r²SCAN+rVV10 by our DFT code.", "cubic_cell_side_angstrom": 11.187, "positions_angstrom": {"Al": [[3.93, 1.0, 3.99], [5.25, 10.98, 1.92], [7.8, 7.92, 5.68], [10.64, 10.35, 3.77], [3.36, 8.36, 2.55], [9.26, 7.94, 8.53], [8.5, 10.45, 7.85], [5.29, 3.31, 5.21], [3.33, 6.75, 9.53], [8.2, 3.01, 3.76], [2.02, 11.01, 1.72], [0.68, 7.37, 7.63]], "Ge": [[9.89, 1.48, 5.87], [9.86, 5.71, 4.1], [5.64, 5.75, 7.23], [5.21, 3.22, 2.49], [0.3, 7.83, 10.27], [8.65, 4.6, 0.35], [1.26, 2.87, 7.7], [7.4, 1.65, 1.14], [6.66, 1.3, 9.12], [4.18, 1.71, 7.54], [3.52, 9.8, 10.82]], "O": [[4.37, 6.52, 8.15], [5.0, 1.88, 9.09], [9.11, 9.92, 9.43], [7.58, 7.67, 9.44], [9.02, 4.3, 7.28], [3.91, 8.4, 9.91], [0.74, 6.86, 0.49], [6.63, 4.84, 8.36], [7.92, 6.16, 0.6], [1.6, 7.05, 9.15], [9.45, 11.02, 0.66], [4.58, 9.63, 5.67], [1.55, 1.14, 0.59], [1.3, 7.15, 6.05], [4.92, 9.23, 2.9], [8.57, 2.48, 5.35], [10.75, 4.96, 5.42], [3.53, 0.42, 2.39], [11.01, 8.58, 8.57], [2.93, 2.87, 7.12], [6.95, 9.13, 4.75], [11.17, 9.14, 4.87], [6.85, 10.97, 8.26], [7.09, 10.94, 1.69], [1.74, 4.8, 1.62], [6.53, 7.1, 6.6], [5.06, 4.81, 5.93], [11.03, 0.52, 9.86], [11.01, 6.24, 2.87], [8.47, 8.8, 7.13], [8.15, 8.71, 0.73], [4.94, 10.58, 0.2], [2.42, 8.53, 3.97], [10.44, 0.82, 4.37], [10.23, 6.54, 7.57], [1.65, 2.17, 9.27], [8.8, 6.88, 4.74], [5.65, 1.75, 1.64], [3.35, 5.61, 10.78], [0.63, 10.91, 2.62], [8.8, 4.28, 9.84], [10.38, 4.56, 0.85], [0.21, 2.16, 6.53], [9.48, 0.32, 7.02], [3.75, 11.18, 7.58], [9.12, 4.37, 3.27], [9.76, 7.21, 10.23], [8.52, 1.81, 2.48], [5.53, 0.17, 3.9], [9.2, 9.78, 2.97], [2.4, 10.79, 9.9], [0.08, 9.39, 11.06], [7.46, 1.17, 10.65], [3.53, 6.77, 1.98], [4.12, 2.76, 3.87], [7.67, 2.42, 8.27], [6.45, 3.48, 3.77], [4.41, 4.35, 1.55], [2.07, 9.46, 6.46], [2.85, 0.45, 5.17], [7.43, 3.5, 0.94], [0.54, 4.47, 7.85], [2.66, 9.4, 1.18], [5.29, 1.91, 6.21]], "Si": [[3.26, 10.49, 6.19], [1.42, 8.53, 5.22], [7.99, 3.98, 8.47], [0.33, 5.64, 1.45], [8.25, 7.47, 10.9], [3.22, 5.43, 1.18], [1.4, 0.87, 10.19], [10.19, 10.48, 10.49], [5.56, 9.77, 4.36], [10.42, 5.02, 7.0], [8.48, 10.05, 1.59]], "Sr": [[5.65, 8.82, 8.17], [10.96, 2.01, 2.21]]}}, "density": {"method": "The volume that VASP's r²SCAN+rVV10 gave after the learned potential's quench.", "known_error": "It was 4% from the measured density (root mean square) in 45 oxide glasses and dense films.", "g_per_cm3": 3.12}, "thermal_conductivity": {"method": "Calculated by the harmonic theory of Allen and Feldman, in r²SCAN+rVV10 without spin, by our plane-wave PAW DFT code. That relaxed the cell's atoms again at its volume, to 0.003 eV/Å, and found its force constants by perturbation theory, at 500 eV and Γ. They were interpolated to 4×4×4 wavevectors, with the long-ranged forces of the Born charges. A mode's diffusivity sums its couplings to the others by the heat flux, and we gave that sum's delta function a Gaussian's standard deviation of 1.4 meV, which is four spacings of the lower half of the modes. The modes have Bose–Einstein statistics, and the structure is frozen at every temperature. Anharmonicity, the long free paths of sound waves, any electrons' heat and a film's interfaces are left out.", "known_error": "It usually reads low, and it failed its check on films. For about 55 bulk oxide glasses at room temperature, it gave a median 0.8 of the measured value, and 0.65 to 1.1 for eight in ten. About a quarter of those were measured as diffusivities, which we multiplied by our own heat capacities. For 19 oxide and nitride films the median was 0.8 too, but that range was 0.5 to 1.6, and it predicted the changes between one laboratory's films no better than assuming none. In–Zn and In–Ga–Zn oxides read 0.45 to 0.75, and no oxide of Hf or Zr could be checked. Other temperatures are nearly unchecked, and the cold values can be much lower still, as Si₃N₄'s was at 100 K.", "at_300_k_w_per_m_k": 0.704, "along_x_y_and_z_at_300_k_w_per_m_k": [0.683, 0.662, 0.766], "by_temperature_w_per_m_k": {"100 K": 0.386, "150 K": 0.516, "200 K": 0.6, "250 K": 0.66, "300 K": 0.704, "400 K": 0.763, "500 K": 0.8, "600 K": 0.824}}, "dielectric_response": {"method": "Perturbation theory in r²SCAN+rVV10 by our DFT code, on a shifted 2×2×2 mesh, with the ions' part from the harmonic modes at Γ. One soft mode can dominate that part in a cell.", "known_error": "These weren't themselves checked against measurements. In 356 oxide cells both constants were a median 2% above those of a method in VASP, whose static constant erred by about 25% against measured oxides. That one was 1.6 to 1.8 times too high for five of nine films with much La or Zr, and only 0.4 to 0.6 of the four highest measured constants, those of Nb₂O₅, SrTa₂O₆, LaLuO₃ and a bismuth borate.", "electronic_dielectric_constant": 2.53, "static_dielectric_constant": 5.93, "mean_born_charges_e": {"Al": 2.71, "Ge": 3.31, "O": -1.7, "Si": 3.19, "Sr": 2.45}}, "run_times": ["r²SCAN+rVV10 relaxation, perturbation theory with a field and Allen–Feldman sums in our DFT code (100 atoms): 497 s on 16 vCPUs (AMD EPYC)."]}